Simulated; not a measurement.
{"formula": "PtSi", "space_group": "Pnma", "property": "relaxed structure and ground state", "method": {"name": "vdW-DF3-opt2", "program": "VASP 6.6.1", "in_general": "The crystal is relaxed with density functional theory in VASP, a plane-wave PAW code, using vdW-DF3-opt2, a nonlocal van der Waals functional, with spin. DFT starts from a learned potential's guess (PET-MAD or PET-OMat) where that lies near the starting structure, and from the starting structure too where the guess goes far. A few collinear magnetic orders are tried wherever a moment survives, and the relaxation keeps the starting symmetry unless such an order lowers it. All this is at 0 K, for perfectly ordered crystals, without zero-point energy, spin–orbit coupling or a Hubbard U. VASP gives the energies, forces and stresses, and our own optimiser moves the atoms and the cell, with the stress corrected for the finite cutoff."}, "structure": {"cell": {"a": 5.648, "b": 3.619, "c": 5.957}, "sites": [["Pt", "4c", 0.0049, 0.25, 0.1932], ["Si", "4c", 0.321, 0.25, 0.9161]], "relaxed_in": "vdW-DF3-opt2", "starting_structure": "a measured one from the Crystallography Open Database", "before_relaxation": {"space_group": "Pnma", "cell": {"a": 5.577, "b": 3.587, "c": 5.916}, "sites": [["Pt", "4c", 0.0044, 0.25, 0.1922], ["Si", "4c", 0.323, 0.25, 0.917]]}}, "values": {"volume_Å3_per_atom": 15.22, "density_g_per_cm3": 12.17, "formation_energy_eV_per_atom": -0.655, "band_gap_eV": 0.0, "magnetic_order": "none"}, "measured": ["Measured at an unlisted temperature: a = 5.577 Å, b = 3.587 Å and c = 5.916 Å (Graeber et al., Acta Crystallographica B 29, 1991, 1973; COD 2106969). The relaxed volume is 2.9% larger. In the measured cell, the relaxed fractional coordinates put every atom within 0.02 Å of its measured place."], "notes_on_the_results": {"notes": ["Relaxed PtSi: space group Pnma, 8 atoms in the primitive cell, 15.22 Å³ per atom, 12.17 g/cm³", "Neighbours: Pt has 6 Si at 2.43 to 2.66 Å and 4 Pt (2 at 2.90 and 2 at 2.93 Å). Si has 6 Pt at 2.43 to 2.66 Å and 2 Si at 2.89 Å.", "Formation energy: −0.655 eV per atom, from fcc Pt (space group Fm-3m) and Si (space group Fd-3m).", "Magnetism: no moments. No lower state came from starting with parallel spins.", "Band gap (vdW-DF3-opt2): none, so it is a metal. Its electrons could fill whole bands, but these overlap the next by at least 1.65 eV. The density of states at the Fermi level, averaged over about 0.1 eV, is 0.24 per eV per atom."]}, "run_times": {"this_calculation": ["VASP, vdW-DF3-opt2 single point, 4 runs (8 atoms): from 21 s (54 k-points, spin-polarised, light settings) to 77 s (400 k-points) on 16 vCPUs (AMD EPYC), summing to 3.2 min.", "The learned potential PET-OMat, finite-difference Hessian to precondition DFT's relaxation, 2 runs (8 atoms): 8 s each on 4 vCPUs (AMD EPYC).", "VASP, vdW-DF3-opt2 relaxation, 2 runs (8 atoms): 2.6 min (160 k-points, 5 steps) and 3.5 min (400 k-points, 4 steps) on 16 vCPUs (AMD EPYC).", "VASP, vdW-DF3-opt2 single point with band energies (8 atoms, 400 k-points, bands at 190 k-points): 80 s on 16 vCPUs (AMD EPYC).", "Together these used 2.8 vCPU-hours."]}}